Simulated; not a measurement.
{"formula": "YNiSi3", "space_group": "Cmmm", "property": "the elastic constants, and the bulk, shear and Young's moduli, in a hybrid", "method": {"name": "small strains in a hybrid, starting from the crystal as relaxed in B3LYP", "program": "dft", "run_in": "B3LYP", "as_run": ["The DFT code strained the relaxed crystal in B3LYP. Its stresses are corrected for a coarse k-mesh by runs of r²SCAN. r²SCAN has next to no gap there, so a second coarse mesh checks that correction. With unscreened exchange a metal's shear constants may be further off."], "in_general": "The crystal is strained slightly along each independent direction, in the hybrid that relaxed it and its own magnetic order. Each cell's atoms are relaxed on a coarse k-mesh, and r²SCAN's change of stress on a fine one corrects for that, except in a magnetic or correlated insulator, or where a strain nearly closes r²SCAN's gap. The moduli are Hill's means at 0 K. The DFT code relaxes the crystal and each strained cell's atoms, and gives the stresses. Our own scripts combine them and fit the constants.", "caveats": ["Those differ slightly, which adds to the error of any difference between the runs, and can by itself fail a check."]}, "caution": "Some of these results are doubtful; see the notes after them.", "values": {"bulk_modulus_in_GPa": 117, "shear_modulus_in_GPa": 83, "Young's_modulus_in_GPa": 202}, "structure": {"cell": {"a": 3.965, "b": 21.032, "c": 4.009}, "sites": [["Y", "4i", 0, 0.1688, 0], ["Ni", "4j", 0, 0.3911, 0.5], ["Si", "4i", 0, 0.444, 0], ["Si", "4j", 0, 0.0562, 0.5], ["Si", "4j", 0, 0.2824, 0.5]], "relaxed_in": "B3LYP", "starting_structure": "a calculated one from the Materials Project"}, "notes_on_the_results": {"notes": ["The DFT code strained the relaxed crystal in B3LYP. Its stresses are corrected for a coarse k-mesh by runs of r²SCAN. r²SCAN has next to no gap there, so a second coarse mesh checks that correction. With unscreened exchange a metal's shear constants may be further off.", "Elastic constants in GPa (atoms relaxed under strains of about 2%, x along a and y in the plane of a and b): C₁₁ = 230, C₁₂ = 64.8, C₁₃ = 47.9, C₂₂ = 291, C₂₃ = 54.0, C₃₃ = 208, C₄₄ = 73.6, C₅₅ = 68.5, C₆₆ = 92.9.", "A polycrystal, by Hill's mean: bulk modulus 117 GPa, shear modulus 83.5 GPa, Young's modulus 202 GPa, Poisson's ratio 0.21.", "A strain moves atoms by up to 0.16 Å, so a constant may depend on the strain's size.", "With 216 k-points on the coarse mesh in place of 100, the bulk and shear moduli are 117 and 83.6 GPa, and single strains' stiffnesses move by up to 4%.", "Held at B3LYP's lattice and not its own, and with its atoms relaxed, r²SCAN gives a bulk modulus of 114 GPa and a shear modulus of 86.9 GPa."], "on_the_method": {"caveats": ["With 216 k-points on the coarse mesh in place of 100, the bulk and shear moduli are 117 and 83.6 GPa, and single strains' stiffnesses move by up to 4%."]}}, "run_times": {"this_calculation": ["r²SCAN relaxation in a fixed cell for the elastic constants, 7 runs (10 atoms, 3,150 k-points): from 80 s (5 steps) to 4.5 min (9 steps) on 16 vCPUs (AMD EPYC), summing to 23 min.", "B3LYP relaxation in a fixed cell for the elastic constants, 6 runs (10 atoms, 100 k-points): from 2.5 min (4 steps) to 6.5 min (10 steps) on 16 vCPUs (AMD EPYC), summing to 31 min.", "r²SCAN single point for the elastic constants, 12 runs (10 atoms): from 8 s (100 k-points) to 28 s (216 k-points) on 4 vCPUs (Intel Xeon), summing to 2.9 min.", "r²SCAN single point for the elastic constants, 6 runs (10 atoms, 3,150 k-points): 24 to 28 s each on 16 vCPUs (AMD EPYC), summing to 2.5 min.", "B3LYP single point for the elastic constants, 6 runs (10 atoms, 216 k-points): 2.3 to 3.4 min each on 16 vCPUs, summing to 17 min.", "Together these used 20 vCPU-hours."]}}